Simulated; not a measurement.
{"formula": "La2ONBr", "space_group": "C2/m", "property": "orbital make-up of the electronic states", "method": {"name": "r²SCAN, with Löwdin's projections of the states", "program": "our DFT code", "known_error": "In our tests on 61 crystals, our DFT code and VASP agreed within 0.05 eV on a centre and 1 point on a share nine times in ten, but another choice of orbitals often changes a share by 10 to 60% of itself, and typically moves a centre by 0.1 eV, or by 0.3 for an early metal's d and 0.7 for a metal's p."}, "notes": ["Our DFT code projects the states on free atoms' orbitals, made orthogonal by Löwdin's method, and our own script averages over energy, so counts and shares are approximate.", "A shell's centre is the mean energy of the middle 80% of its filled states, over all its element's atoms, and its marks are the means around their 10% and 90% points. Its count includes its share of the bonds, so a formally empty shell has one too.", "What a shell has below the lowest energy that is counted, as in the 2s bands of N, O and F, is left out, so its count can be short.", "Energies are from the valence-band top, and states are counted down to −12 eV. A shell may have gaps between its marks, so its centre is a mean and needn't be a level. Weight in a distant band can pull a mark far out, and the centre too.", "The shares of the highest filled and the lowest empty state are means over any states that are degenerate with them. Those within 0.3 eV can differ, since a flatter band nearby can outweigh that state.", "The rest of the states lies in shells that aren't named, such as most elements' outer s, or in no orbital, as between the atoms. Most metals' empty p shells aren't projected on, so their neighbours' counts and shares take in part of that weight.", "The d shell of La is wide enough to take in part of the neighbours' states, so its weight in the filled states can be too high.", "The f shell of La is empty in the free atom, so its count is mixed in from other states, and its weight in the filled states depends much on the projection.", "r²SCAN puts the empty f levels of La too low, so their share of the lowest empty states can be too high.", "These states are calculated without spin–orbit coupling, which would split Br 4p.", "The remaining notes are on the crystal's structure and ground state.", "The gap in r²SCAN is typically 20 to 30% too narrow, by our tests."], "caution": "The crystal's structure or ground state is in some doubt; see the notes after the results.", "structure": {"cell": {"a": 13.461, "b": 4.115, "c": 10.165, "beta": 125.03}, "sites": [["La", "4i", 0.0465, 0, 0.2957], ["La", "4i", 0.3339, 0, 0.943], ["O", "4i", 0.4445, 0, 0.8092], ["N", "4i", 0.1406, 0, 0.9201], ["Br", "4i", 0.3319, 0, 0.3835]], "relaxed_in": "r²SCAN", "starting_structure": "a calculated one from the Alexandria database"}, "values": {"filled_shells": {"La 5d": {"electrons_per_atom": 1.5, "centre_eV": -2.18, "lower_mark_eV": -6.4, "upper_mark_eV": -0.5}, "La 4f": {"electrons_per_atom": 0.2, "centre_eV": -1.36, "lower_mark_eV": -4.3, "upper_mark_eV": -0.2}, "O 2p": {"electrons_per_atom": 4.7, "centre_eV": -2.64, "lower_mark_eV": -3.3, "upper_mark_eV": -1.9}, "N 2p": {"electrons_per_atom": 3.8, "centre_eV": -0.77, "lower_mark_eV": -1.5, "upper_mark_eV": -0.2}, "Br 4p": {"electrons_per_atom": 5.4, "centre_eV": -3.54, "lower_mark_eV": -4.2, "upper_mark_eV": -2.6}}, "shares_within_0.3_eV_of_the_valence_band_top_percent": {"N 2p": 65, "La 5d": 13, "La 4f": 8, "O 2p": 5, "Br 4p": 2, "the rest": 6}, "shares_within_0.3_eV_of_the_conduction_band_bottom_percent": {"La 5d": 65, "La 4f": 10, "O 2p": 4, "N 2p": 2, "Br 4p": 2, "the rest": 17}, "shares_of_the_highest_filled_state_percent": {"N 2p": 68, "La 5d": 10, "La 4f": 8, "O 2p": 5, "Br 4p": 3, "the rest": 6}, "shares_of_the_lowest_empty_state_percent": {"La 5d": 73, "La 4f": 8, "O 2p": 5, "Br 4p": 2, "N 2p": 2, "the rest": 11}}, "ground_state": {"method": "r²SCAN", "program": "our DFT code", "energy_above_hull_meV_per_atom": 21, "magnetic_order": "none"}, "notes_on_the_results": {"notes": ["The remaining notes are on the crystal's structure and ground state.", "The crystal lies 21 meV per atom above another structure of this formula, one built by analogy with a form of La₂ONI, in space group C2/m too but with its atoms arranged differently."]}, "run_times": {"this_property": ["Our DFT code, r²SCAN single point with density of states (10 atoms, 7×7×7 k-mesh, 15×15×15 k-mesh for the density of states): 59 s on 16 vCPUs (AMD EPYC)."]}}